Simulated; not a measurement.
{"formula": "TlCuZrTe2S", "space_group": "Cmcm", "property": "band gap", "method": {"name": "HSE06, without phonons or spin–orbit coupling, but for the values that name the coupling", "program": "dft", "known_error": "In our tests on nine compounds of Cu with an early transition metal, HSE06 was usually too wide, by 0.3 eV on average, and in two such oxides of Ag it was within 0.25."}, "notes": ["The change that spin–orbit coupling makes to the gap is from HSE06 made self-consistent with it.", "The remaining notes are on the crystal's structure and ground state.", "r²SCAN+rVV10 puts Cu's and Ag's filled d levels too high, so such a compound's gap is typically 0.6 to 1.1 eV too narrow, and can close."], "caution": "Some of these results are doubtful; see the notes after them.", "structure": {"cell": {"a": 3.95, "b": 15.126, "c": 10.092}, "sites": [["Tl", "4c", 0, 0.2745, 0.25], ["Cu", "4c", 0, 0.5275, 0.25], ["Zr", "4a", 0, 0, 0], ["Te", "8f", 0, 0.3635, 0.5527], ["S", "4c", 0, 0.9474, 0.25]], "relaxed_in": "r²SCAN+rVV10", "starting_structure": "a calculated one from the Open Quantum Materials Database"}, "values": {"band_gap_eV": 0.31, "gap_type": "direct", "valence_top_at": "Γ", "conduction_bottom_at": "Γ", "least_direct_gap_eV": 0.31, "band_gap_with_spin_orbit_eV": 0.22, "least_direct_gap_with_spin_orbit_eV": 0.22}, "ground_state": {"method": "r²SCAN+rVV10", "program": "dft", "energy_above_hull_meV_per_atom": 5, "band_gap_eV": 0.0, "band_gap_with_spin_orbit_eV": 0.0, "magnetic_order": "none"}, "notes_on_the_results": {"notes": ["In so narrow a gap the coupling may have inverted the bands, which this calculation doesn't check."]}, "run_times": {"this_property": ["HSE06 single point with band energies, 9 runs (12 atoms): from 15 s (20 k-points, bands at 5 k-points) to 1.7 min (48 k-points, bands at 1 k-point) on 16 vCPUs, summing to 8.4 min.", "HSE06 single point, 3 runs (12 atoms): from 17 s (20 k-points) to 42 s (48 k-points) on 16 vCPUs (Intel Xeon), summing to 1.7 min.", "HSE06+SOC single point with band energies, 3 runs (12 atoms, 48 k-points): from 3.9 min (bands at 4 k-points) to 4.2 min (bands at 2 k-points) on 32 vCPUs (Intel Xeon), summing to 12 min.", "Together these used 9.1 vCPU-hours."]}}